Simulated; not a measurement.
{"formula": "BaBi2O4", "space_group": "R-3m", "property": "Seebeck coefficient against doping and temperature", "of": {"carriers": "holes"}, "method": {"name": "Boltzmann equation at a constant relaxation time, on r²SCAN's bands with spin–orbit coupling and without rVV10", "program": "The DFT code and BoltzTraP2 26.3.1", "known_error": "In our only tests with gaps over 1 eV in r²SCAN, on three oxides and TiCoSb, whose gaps reach 2.2 eV, it fell short of all 14 measured coefficients, typically by a third. Our checks add no k-points between the lines that a note describes, so a value can occasionally be off by several times what they show, above all where many bands cross near an edge, as in a supercell."}, "notes": ["Each mass is that of one parabolic band with as many holes and the same conductivity or Seebeck coefficient.", "While one sign of carrier conducts, the coefficient depends on how the relaxation time changes with energy, and not on its length. The second set of values has scattering in proportion to the density of states, which in doped crystals missed measurements by more, nearly always falling short, and sometimes had the wrong sign.", "Doping only moves the Fermi level in the static crystal's bands, which is crude at 10²¹ per cm³. Phonon drag and polarons are left out, and whether the crystal can be so doped or so heated isn't calculated.", "The remaining notes are on the crystal's structure and ground state.", "Without spin–orbit coupling, a wide gap in r²SCAN+rVV10 of an oxide of Bi is typically within about 10% of the measured edge of absorption."], "caution": "Some of these results are doubtful; see the notes after them.", "values": {"net_doping_per_cm3": [1e+18, 1e+19, 1e+20, 1e+21], "seebeck_coefficient_microvolt_per_K": {"300 K": [670, 472, 275, 92], "600 K": [737, 538, 340, 146], "900 K": [774, 575, 377, 181]}, "seebeck_coefficient_with_scattering_by_density_of_states_microvolt_per_K": {"300 K": [643, 445, 248, 75], "600 K": [708, 509, 312, 118], "900 K": [742, 544, 345, 148]}, "seebeck_coefficient_by_axis_microvolt_per_K": {"a": {"300 K": [670, 472, 275, 92], "600 K": [736, 538, 339, 145], "900 K": [771, 573, 374, 178]}, "c": {"300 K": [848, 650, 452, 256], "600 K": [1017, 819, 618, 393], "900 K": [1007, 808, 608, 389]}}, "conductivity_over_relaxation_time_1e18_per_ohm_m_s": {"300 K": [0.018, 0.18, 1.8, 18], "600 K": [0.017, 0.17, 1.7, 16], "900 K": [0.016, 0.16, 1.6, 15]}, "conductivity_over_relaxation_time_by_axis_1e18_per_ohm_m_s": {"a": {"300 K": [0.027, 0.27, 2.7, 27], "600 K": [0.026, 0.26, 2.6, 25], "900 K": [0.023, 0.23, 2.3, 22]}, "c": {"300 K": [2.4e-05, 0.00024, 0.0026, 0.067], "600 K": [0.00016, 0.0016, 0.017, 0.29], "900 K": [0.0005, 0.005, 0.052, 0.69]}}, "fermi_level_below_the_valence_band_top_eV": {"300 K": [-0.14, -0.08, -0.02, 0.08], "600 K": [-0.33, -0.21, -0.09, 0.06], "900 K": [-0.54, -0.36, -0.18, 0.02]}, "conductivity_mass_in_electron_masses": {"300 K": [1.6, 1.6, 1.6, 1.6], "600 K": [1.6, 1.6, 1.6, 1.7], "900 K": [1.8, 1.8, 1.8, 1.9]}, "seebeck_mass_in_electron_masses": {"300 K": [3.9, 3.9, 3.9, 3.3], "600 K": [3.3, 3.3, 3.3, 2.9], "900 K": [2.9, 2.9, 2.9, 2.7]}, "highest_power_factor_over_relaxation_time_1e10_W_per_m_K2_s": {"300 K": 19, "600 K": 36, "900 K": 48}, "doping_at_that_power_factor_per_cm3": {"300 K": 4e+20, "600 K": 7e+20, "900 K": 1e+21}, "seebeck_coefficient_at_that_power_factor_microvolt_per_K": {"300 K": 156, "600 K": 171, "900 K": 181}, "gap_of_these_bands_eV": 2.5}, "structure": {"cell": {"a": 4.024, "c": 30.299}, "sites": [["Ba", "3a", 0, 0, 0], ["Bi", "6c", 0, 0, 0.2242], ["O", "6c", 0, 0, 0.1093], ["O", "6c", 0, 0, 0.2907]], "relaxed_in": "r²SCAN+rVV10", "starting_structure": "a calculated one from the Alexandria database"}, "ground_state": {"method": "r²SCAN+rVV10", "program": "dft", "energy_above_hull_meV_per_atom": 96, "magnetic_order": "none"}, "notes_on_the_results": {"notes": ["The bands have a gap of 2.50 eV, against a gap of 2.59 eV without spin–orbit coupling.", "Within 0.3 eV of their top, the valence bands have maxima at a point near k = (0.33, 0.33, 0) (2 valleys) and at a point near k = (0.33, 0.33, 0.5) (2 valleys, 0.04 eV lower). Here k is in the reciprocal axes of the conventional cell. Valleys with a barrier of under 15 meV between them count as one. Where two bands cross, the interpolation can make the crossing look like a valley.", "The sums count the calculated bands' states within 1.2 eV of the band edges, with BoltzTraP2's limit on the Fermi function's argument (fd._FD_XMAX) set to 60. For the second set, our script finds the mean squared velocity at each energy in bins of 0.005 meV, on up to eight randomly shifted k-meshes.", "BoltzTraP2 interpolated the bands from 686 k-points that symmetry leaves distinct, and misses further points near the edges by about 1 meV. The crystal's lattice planes lie up to 10.1 Å apart, so each k-point near a band edge was put on a line of 16 across the zone, at right angles to those planes. As a check, the sums were repeated with lines of half as many, and with a Fourier series that is smoother from one line to the next, each time with other random shifts. That changes the given tables of Seebeck coefficients and conductivities by 3% or less, with a coefficient's size taken as at least 86 μV/K and at most 500.", "The values without an axis are for grains of all orientations side by side. It can conduct under 5% as well along c as it does at best, so the coefficient there is of little use.", "The highest power factor is sought among the dopings of 10¹⁷ to 10²¹ per cm³ that give the coefficient the carriers' own sign, and leave the Fermi level within 0.5 eV of the gap. At 900 K it is still rising at one of those limits.", "The remaining notes are on the crystal's structure and ground state.", "The crystal lies 96 meV per atom above another structure of this formula, one built by analogy with a form of SrBi₂O₄, in space group C2/m."]}, "run_times": {"this_property": ["r²SCAN single point, 2 runs (7 atoms): 5 s (100 k-points) and 7 s (338 k-points) on 4 vCPUs (AMD EPYC).", "r²SCAN single point with band energies, 2 runs (7 atoms, 100 k-points): 6 s (bands at 12 k-points) and 8 s (bands at 61 k-points) on 4 vCPUs (AMD EPYC).", "r²SCAN+SOC single point with band energies, 2 runs (7 atoms, 100 k-points): 11 s (bands at 42 k-points) and 18 s (bands at 128 k-points) on 16 vCPUs.", "r²SCAN+SOC single point with band energies, 3 runs (7 atoms, 100 k-points): from 77 s to 1.7 min (both of those: bands at 187 k-points) on 4 vCPUs (Intel Xeon), summing to 4.4 min.", "BoltzTraP2, band interpolation and Boltzmann transport, 3 runs (7 atoms, 5 bands): from 13 s (350 irreducible k-points) to 20 s (686 irreducible k-points) on 4 vCPUs (AMD EPYC), summing to 49 s.", "BoltzTraP2, band interpolation and search for valleys (7 atoms, 5 bands, 130 irreducible k-points): 3 s on 4 vCPUs (AMD EPYC).", "Together these used 30 vCPU-minutes."]}}